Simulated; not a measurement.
{"formula": "Cu5Cr2O10", "space_group": "P-1", "property": "magnetic moments under pressure", "method": {"name": "r²SCAN+U (U = 1 eV on Cr), from cells of slightly less and more volume with the shape and atoms relaxed, at 0 K", "program": "dft", "known_error": "In our tests of r²SCAN on three strongly magnetic metals, the net moment's fall with pressure was within 12% of the measured one in two of them, but three times too small in YFe₂, and in 29 crystals whose d ln m/d ln V was 1 or more, another meta-GGA found no magnetic order in half, and typically differed by a factor of two in the rest."}, "notes": ["The remaining notes are on the crystal's structure and ground state.", "r²SCAN binds monovalent Cu in oxides too weakly against divalent Cu and the metal, by about 0.1 eV for each Cu atom in our test against measurement. So it makes Cu₂O unstable against CuO and Cu, though the real one is stable.", "r²SCAN+U can choose the wrong magnetic order, or give one to a crystal that really has none."], "caution": "The crystal's structure or ground state is in some doubt; see the notes after the results.", "structure": {"cell": {"a": 5.29, "b": 5.321, "c": 7.823, "alpha": 91.2, "beta": 97.39, "gamma": 111.33}, "sites": [["Cu", "1a", 0, 0, 0], ["Cu", "2i", 0.2365, 0.1223, 0.6495], ["Cu", "2i", 0.4083, 0.7171, 0.9394], ["Cr", "2i", 0.1466, 0.4663, 0.2902], ["O", "2i", 0.1016, 0.205, 0.4152], ["O", "2i", 0.1422, 0.4701, 0.7593], ["O", "2i", 0.2469, 0.3867, 0.1037], ["O", "2i", 0.3068, 0.031, 0.8878], ["O", "2i", 0.3905, 0.7364, 0.3874]], "relaxed_in": "r²SCAN+U (U = 1 eV on Cr)", "starting_structure": "a calculated one from the Open Quantum Materials Database"}, "values": {"log_moment_slope_with_log_volume": -1.45, "hydrostatic_bulk_modulus_GPa": 60.6}, "ground_state": {"method": "r²SCAN+U", "program": "dft", "energy_above_hull_meV_per_atom": 67, "magnetic_order": "ferrimagnetic"}, "notes_on_the_results": {"notes": ["With 2% less and more volume (steps of 0.02 in ln V), and the shape and atoms relaxed, in the same magnetic order, the pressure changes by +1.27 and −1.15 GPa, which is a bulk modulus of 60.6 GPa. Each 1% of volume changes a by 0.43%, b by 0.32% and c by 0.41%, and the angles too.", "The integral of the spin density's size, which is 0.31 μB per atom, changes by +2.70% when squeezed and by −3.09% when stretched, so d ln m/d ln V is −1.45. The net moment doesn't change.", "The remaining notes are on the crystal's structure and ground state.", "The crystal comes out as a metal with its U, which suits insulators: a U favours moments, and an order of charges or orbitals that would open a gap can be missed."]}, "run_times": {"this_property": ["r²SCAN+U relaxation in a fixed cell, 11 runs (17 atoms, 480 k-points, spin-polarised): from 2.0 min (3 steps) to 4.2 min (7 steps) on 16 vCPUs (AMD EPYC), summing to 35 min."]}}